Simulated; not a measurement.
{"formula": "Sr2LaFe2O7", "space_group": "I4/mmm", "property": "relaxed structure and formation energy", "method": {"name": "r²SCAN+U (U = 2.5 eV on Fe)", "program": "dft", "known_error": "On oxides and halides with a U in our tests, it missed measured formation enthalpies by 0.03 eV per atom and volumes by 1% on average. Its competing phases and elements may have used one too. Put on one zero, their energies agreed within 0.13 meV per atom in nine of ten, but about one magnetic run in fifty ended in another state."}, "notes": ["A learned potential took the relaxation's first steps, and DFT finished it. No distortion of lower symmetry was looked for, except any that an order of spins or orbitals brings, so the crystal may be unstable against one.", "The hull is built from a list of measured and predicted phases of these elements, in the same method. Most of those were relaxed by a learned potential and then loosely by DFT, which in a few left the potential's cell as it was.", "The energies of the metals with a U, and of O₂, F₂ and Cl₂, each have a shift that is fitted to measured formation enthalpies.", "The states at the Fermi level are averaged over about 0.1 eV.", "A label such as O1 counts that element's sites, in the structure's order.", "The formation energy is relative to fcc Sr (ferromagnetic in r²SCAN, unlike the real metal; the moments lower that metal by about 8 meV per Sr atom), double hcp La, Fe's fitted energy and O₂'s fitted energy.", "Our list of phases has no other structure of this formula, so none was compared.", "r²SCAN+U can choose the wrong magnetic order, or give one to a crystal that really has none."], "caution": "Some of these results are doubtful; see the notes after them.", "structure": {"cell": {"a": 3.88, "c": 20.297}, "sites": [["Sr", "4e", 0, 0, 0.1838], ["La", "2a", 0, 0, 0], ["Fe", "4e", 0, 0, 0.401], ["O", "2b", 0, 0, 0.5], ["O", "4e", 0, 0, 0.3053], ["O", "8g", 0, 0.5, 0.0915]], "relaxed_in": "r²SCAN+U (U = 2.5 eV on Fe)", "before_relaxation": {"source": "a calculated one, made by putting other elements into a structure from the Materials Project or the Crystallography Open Database and relaxing it with the learned potential PET-OMat", "space_group": "I4/mmm", "cell": {"a": 3.915, "c": 20.436}, "sites": [["Sr", "4e", 0, 0, 0.184], ["La", "2a", 0, 0, 0], ["Fe", "4e", 0, 0, 0.4013], ["O", "2b", 0, 0, 0.5], ["O", "4e", 0, 0, 0.3054], ["O", "8g", 0, 0.5, 0.0909]]}}, "values": {"formation_energy_eV_per_atom": -2.647, "energy_above_hull_meV_per_atom": 7, "band_gap_eV": 0.0, "states_at_fermi_level_per_eV_per_atom": 0.08, "unenhanced_sommerfeld_coefficient_mJ_per_K2_per_mol_of_atoms": 0.18, "density_g_per_cm3": 5.85, "volume_Å3_per_atom": 12.73, "magnetic_order": "ferromagnetic", "kind_of_order_is_decided_in_this_method": false, "net_moment_μB_per_formula_unit": 9.0, "dimensions_of_bonding": 3, "is_polar": false, "nearest_neighbours_Å": {"Fe–O": 1.94, "Sr–O": 2.47, "La–O": 2.69}, "neighbours": {"Sr": "9 O (1 at 2.47, 4 at 2.70 and 4 at 2.75 Å)", "La": "12 O (8 at 2.69 and 4 at 2.74 Å) [LaO₁₂ cuboctahedron]", "Fe": "6 O (1 at 1.94, 4 at 1.95 and 1 at 2.01 Å) [FeO₆ octahedron, angles 86 to 94°]", "O1": "2 Fe at 2.01 Å (180° apart) and 4 La at 2.74 Å", "O2": "1 Fe at 1.94 Å and 5 Sr (1 at 2.47 and 4 at 2.75 Å)", "O3": "2 Fe at 1.95 Å (171° apart), 2 La at 2.69 Å and 2 Sr at 2.70 Å"}, "shortest_distances_of_other_pairs_Å": {"Sr–Fe": 3.24, "La–Fe": 3.4, "Sr–La": 3.73, "Sr–Sr": 3.84, "La–La": 3.88, "Fe–Fe": 3.88}, "lowest_mixture_of_other_formulas": [{"formula": "Sr2FeO4", "space_group": "I4/mmm", "share_of_atoms": 0.583, "formation_energy_eV_per_atom": -2.517, "structure_is_from": "the Materials Project"}, {"formula": "LaFeO3", "space_group": "Pnma", "share_of_atoms": 0.417, "formation_energy_eV_per_atom": -2.848, "structure_is_from": "the Materials Project"}], "energy_above_that_mixture_meV_per_atom": 7}, "notes_on_the_results": {"notes": ["Through its 9 O, Sr shares faces with 4 Sr, 1 La and 4 Fe, edges with 4 Sr, and corners with 4 Sr, 4 La and 1 Fe. Through its 12 O, La shares faces with 2 Sr, 4 La and 8 Fe, and corners with 8 Sr and 4 La. Through its 6 O, Fe shares faces with 4 Sr and 4 La, and corners with 1 Sr and 5 Fe (Fe–O–Fe 171 to 180°).", "The relaxed crystal is itself among the listed phases, one built by analogy with a form of Sr₂LaMn₂O₇.", "The magnetic order is undecided, since the lowest states are too close to rank with confidence.", "The Fe ions lie on a symmetry axis and, by a rough count from the net moment, may have their d level partly filled, and no run started from a Jahn–Teller distortion that alternates from ion to ion. So r²SCAN+U could have missed a gap that needs such a distortion, or an order of the orbitals or charges.", "Occupations of the d shells' natural orbitals, out of 1 for each spin, with U = 2.5 eV on Fe: Fe, majority 1.00 × 3, 0.93 × 2 and minority 0.29, 0.26, 0.13 × 2, 0.12.", "The electrons with a U may settle in several states, and this is the lowest that a search found in this cell.", "The crystal comes out as a metal with its U, which suits insulators: a U favours moments, and an order of charges or orbitals that would open a gap can be missed."]}, "run_times": {"relaxation_and_ground_state": ["r²SCAN+U single point, 11 runs (spin-polarised): from 5 s (12 atoms, 72 k-points) to 28 s (12 atoms, 675 k-points) on 4 vCPUs, summing to 2.5 min.", "r²SCAN+U single point, 7 runs (spin-polarised): from 9 s (24 atoms, 100 k-points, light settings) to 37 s (24 atoms, 360 k-points) on 16 vCPUs, summing to 1.9 min.", "r²SCAN+U search for the lowest filling of the orbitals, 2 runs (12 atoms, 25 k-points, spin-polarised, light settings): 8 to 26 s each on 4 vCPUs (Intel Xeon).", "r²SCAN+U relaxation (12 atoms, 256 k-points, spin-polarised, 6 steps): 79 s on 4 vCPUs (Intel Xeon).", "r²SCAN+U relaxation, 3 runs (spin-polarised): from 34 s (24 atoms, 144 k-points, 6 steps) to 40 s (24 atoms, 392 k-points, 5 steps) on 16 vCPUs, summing to 1.9 min.", "r²SCAN+U relaxation (12 atoms, 784 k-points, spin-polarised, 5 steps): 5 s on one H100 GPU.", "r²SCAN+U single point (12 atoms, 243 k-points, light settings): 12 s on 4 vCPUs (AMD EPYC).", "r²SCAN+U single point with band energies, 2 runs (12 atoms, 784 k-points, spin-polarised): 19 s (bands at 7 k-points) and 20 s (bands at 157 k-points) on 16 vCPUs (Intel Xeon).", "Together these used 89 vCPU-minutes and 5 s of an H100."]}}